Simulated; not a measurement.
{"formula": "Ba8PtAs2", "space_group": "C2/m", "property": "orbital make-up of the electronic states", "method": {"name": "r²SCAN, with Löwdin's projections of the states", "program": "our DFT code", "known_error": "In our tests on 61 crystals, our DFT code and VASP agreed within 0.05 eV on a centre and 1 point on a share nine times in ten, but another choice of orbitals often changes a share by 10 to 60% of itself, and typically moves a centre by 0.1 eV, or by 0.3 for an early metal's d and 0.7 for a metal's p."}, "notes": ["Our DFT code projects the states on free atoms' orbitals, made orthogonal by Löwdin's method, and our own script averages over energy, so counts and shares are approximate.", "A shell's centre is the mean energy of the middle 80% of its filled states, over all its element's atoms, and its marks are the means around their 10% and 90% points. Its count includes its share of the bonds, so a formally empty shell has one too.", "Energies are from the Fermi level, and states are counted down to −12 eV, or −17 for Ba 5p, As 4s and As 4p. A shell may have gaps between its marks, so its centre is a mean and needn't be a level. Weight in a distant band can pull a mark far out, and the centre too.", "Densities of states are of both spins, and are converged to about 5%, except beside narrow peaks and in dips. Those at the Fermi level are averaged over about 0.1 eV, so beside a steep edge they take in its tail.", "The rest of the states lies in shells that aren't named, such as most elements' outer s, or in no orbital, as between the atoms. Most metals' empty p shells aren't projected on, so their neighbours' counts and shares take in part of that weight.", "The empty d shell of Ba is projected on for the shares, and not for the counts.", "The d shell of Ba is wide enough to take in part of the neighbours' states, so its weight at the Fermi level can be too high.", "These states are calculated without spin–orbit coupling, which would split Ba 5p and Pt 5d.", "The remaining notes are on the crystal's structure and ground state.", "r²SCAN can give a metal moments that are too large, or that the real one lacks, and can choose the wrong order."], "structure": {"cell": {"a": 13.892, "b": 9.972, "c": 8.122, "beta": 108.05}, "sites": [["Ba", "4i", 0.1344, 0, 0.7484], ["Ba", "4i", 0.4338, 0, 0.2611], ["Ba", "8j", 0.1495, 0.2091, 0.2447], ["Pt", "2a", 0, 0, 0], ["As", "4i", 0.3048, 0, 0.5323]], "relaxed_in": "r²SCAN", "starting_structure": "a calculated one from the Alexandria database"}, "values": {"filled_shells": {"Ba 5p": {"electrons_per_atom": 6.0, "centre_eV": -14.55, "lower_mark_eV": -14.9, "upper_mark_eV": -14.3}, "Pt 5d": {"electrons_per_atom": 9.5, "centre_eV": -3.08, "lower_mark_eV": -3.2, "upper_mark_eV": -2.9}, "As 4s": {"electrons_per_atom": 1.9, "centre_eV": -10.01, "lower_mark_eV": -10.8, "upper_mark_eV": -9.4}, "As 4p": {"electrons_per_atom": 5.0, "centre_eV": -2.09, "lower_mark_eV": -2.7, "upper_mark_eV": -1.4}}, "states_at_the_fermi_level_per_eV_per_atom": 0.72, "mean_states_per_eV_per_atom_in_ranges_from_the_fermi_level": {"−1.5 to 0 eV": 0.48, "−0.3 to 0 eV": 0.54, "0 to 0.3 eV": 0.89, "0 to 1.5 eV": 1.26}, "shares_at_the_fermi_level_percent": {"Ba 5d": 70, "As 4p": 5, "Pt 5d": 1, "the rest": 24}, "states_at_the_fermi_level_per_eV_per_atom_of_its_element": {"Ba 5d": 0.69, "Pt 5d": 0.041, "As 4s": 0.016, "As 4p": 0.21}}, "ground_state": {"method": "r²SCAN", "program": "our DFT code", "energy_above_hull_meV_per_atom": 77, "magnetic_order": "ferromagnetic", "kind_of_order_is_decided_in_this_method": false}, "notes_on_the_results": {"notes": ["Within 1.5 eV of the Fermi level the density of states, per eV and atom and averaged over about 0.1 eV, is highest (1.71) at +0.90 eV. Within 1.5 eV of the Fermi level it is lowest (0.070) at the lower end of that range."]}, "run_times": {"this_property": ["Our DFT code, r²SCAN single point with density of states, 2 runs (11 atoms, 5×5×5 k-mesh, 9×9×9 k-mesh for the density of states, spin-polarised): 2.5 to 5.6 min each on 16 vCPUs.", "Of these, the runs added for the analysis of the shells (methods run: r²SCAN) used 39 vCPU-minutes.", "Of these, the runs added for the analysis of the Fermi level (methods run: r²SCAN) used 89 vCPU-minutes.", "A calculation may also rest on runs that weren't added for it."]}}